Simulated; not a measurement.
{"formula": "Ba2Ta6O15(TeO3)2", "space_group": "C2/m", "property": "barrier to an ion's migration", "of": {"ion": "Ba", "charge": 2, "mechanism": "interstitial", "path": "the easiest"}, "method": {"name": "r²SCAN in a supercell, on paths from nudged elastic bands in the learned potential PET-MAD", "program": "The DFT code, with UPET 0.3.1 and ASE 3.30 for the paths", "known_error": "For insulators' own interstitials we have compared only four barriers with measurements, and plain r²SCAN was 0.2 to 0.4 eV too low for F in three fluorites, and 0.06 for Ag in AgBr; the highest of those barriers is about 1.0 eV."}, "notes": ["The barrier is the least energy, above the lowest form of one isolated interstitial, at which the hops that were found join into an endless path. The energy to make the interstitial, its binding to other defects, and zero-point motion are left out.", "The supercell has 93 atoms and repeats every 9.6 Å, with the crystal's lattice held. The interstitial is made by adding Ba²⁺, against a uniform background charge, so no polaron goes with it.", "The potential's own figures, the hops' lengths and the size corrections come from structures that the learned potential PET-MAD relaxed and DFT didn't. The potential was trained on r²SCAN, and has no notion of charge.", "Each energy has its own size correction, for the strain between the defect and its periodic copies, which the potential finds in a cell of 279 atoms.", "The search follows a limited number of forms and hops, and can miss a lower path.", "Fixed settings of the search for hops, unless a run says otherwise: BFGS relaxes the defect's forms to 0.015 eV/Å or for 150 steps, whichever comes first. Each hop is first relaxed halfway along, in up to 5 of the roomiest ways past the atoms in between. Only hops that may bear on a barrier, and a few more, get a band, by one of those ways. Another way gets one only if its middle lies below that band's top, so a lower way can be missed. A band starts with 5 to 9 images between its ends, and has springs of 1 eV/Å² and the improved tangent. FIRE moves it to 0.3 eV/Å or for 25 steps, and then, with its top image climbing and looser limits for the others, to 0.04 eV/Å or for 80 steps. A band that passes a resting place is split there. A top image that hasn't settled is then moved on its own, by BFGS. A hop is given up if its ends relax to other places, if over 0.12 eV/Å is left on its top image, or if an atom jumps over 2.2 Å between images. In a larger cell BFGS relaxes each form and saddle to 0.01 eV/Å or for 110 steps, with a saddle kept from moving along its unstable mode, or along its band if none is found. It counts as lost there if its fastest atom's distance to one of its 4 nearest neighbours changes by over 0.3 Å. Any band still running 120 minutes into the search is stopped, and so is any relaxation at 180 minutes.", "Fixed settings of the denser bands in PET-MAD: up to 12 hops that still have no saddle, and may decide the easiest path or the barrier that was asked for, get such bands from two starts, and keep the lower. Those have 7 to 35 images between their ends, whatever number the run has set, and springs of 5 eV/Å². FIRE moves them whole for up to 250 steps, and only then do their top images climb, by BFGS. They are given up 220 minutes into the search, and in this potential the search's other two limits on time are 180 minutes longer than usual.", "Fixed settings of DFT's correction of a hop: it takes up to 10 quasi-Newton steps, which start from the potential's force constants and move no atom over 0.2 Å. They end once the next is predicted to change the energy by under 0.02 eV, or 0.06 after the last that is allowed, and that change is added. A saddle whose first forces reach 0.15 eV/Å (rms) is also tested by a step off it, if any step is left.", "The values leave out spin–orbit coupling.", "The remaining notes are on the crystal's structure and ground state.", "In a wide-gap oxide of Ti, V, Nb, Ta, Mo or W, the gap in r²SCAN is typically 0 to 15% below the measured edge of absorption, by our tests."], "caution": "Some of these results are doubtful; see the notes after them.", "values": {"barrier_eV": 5.56, "path_crosses_the_crystal": "along b", "hops_calculated_in_DFT": [{"between": "two like interstitial sites", "length_Å": 5.69, "direction": "along b", "saddle_above_the_lowest_form_eV": 5.56}], "neighbours_of_the_moving_ion": {"at_the_limiting_saddle": "4 O at 2.39 to 2.55 Å, 1 more O at 2.81 Å and 4 Ta at 2.96 to 3.24 Å", "nearest_other_atom_there": "O at 3.06 Å", "nearest_O_there_had_they_not_moved": "1.78 to 2.28 Å"}, "size_correction_in_the_barrier_eV": 0.03, "by_the_learned_potential_alone": {"barrier_eV": 5.63, "energies_along_the_limiting_hop_without_size_correction_eV": [0.0, 1.41, 5.59, 3.38, 1.61, 1.22, 1.67, 3.4, 5.6, 1.45, 0.0], "limiting_hop_bows_by_Å": 2.6}}, "structure": {"cell": {"a": 16.751, "b": 5.694, "c": 9.613, "beta": 96.77}, "sites": [["Ba", "4i", 0.1372, 0, 0.5283], ["Ta", "4i", 0.0996, 0, 0.9192], ["Ta", "4i", 0.3236, 0, 0.8264], ["Ta", "4i", 0.4793, 0, 0.3355], ["Te", "4i", 0.2748, 0, 0.2481], ["O", "2a", 0, 0, 0], ["O", "4h", 0, 0.2791, 0.5], ["O", "4i", 0.2093, 0, 0.8479], ["O", "4i", 0.358, 0, 0.3975], ["O", "4i", 0.4181, 0, 0.721], ["O", "8j", 0.066, 0.2412, 0.7792], ["O", "8j", 0.1454, 0.2487, 0.0536], ["O", "8j", 0.218, 0.2404, 0.3307]], "relaxed_in": "r²SCAN", "starting_structure": "a measured one from the Crystallography Open Database"}, "ground_state": {"method": "r²SCAN", "program": "dft", "energy_above_hull_meV_per_atom": 0, "magnetic_order": "none"}, "notes_on_the_results": {"notes": ["As the potential relaxes it, without DFT, the interstitial is at (0.50, 0.00, 0.00), with 12 O at 2.78 to 2.83 Å and 8 Ta at 3.32 to 3.51 Å.", "The search tries no hop longer than 6.3 Å, and the 5.56 eV hop is nearly that long, so it may have missed a lower path. As the potential relaxes it, the path of the 5.56 eV hop bows 2.6 Å, so there may be other ways between its ends, which weren't followed.", "In the potential, and before any correction for the cell's size, the limiting hop has a resting place on the way, 4.38 eV below the saddle.", "On the potential's interstitial and saddle, r²SCAN found forces of 0.12 eV/Å (rms). Relaxing them in r²SCAN moved atoms by up to 0.06 Å. That took 1 step for the interstitial and 1 step for the saddle.", "No barrier is given for all three directions, since the search in the learned potential found no path in all three directions among the hops of up to 6.3 Å that it screened. Longer hops, and paths by way of any but the lowest few resting places, weren't tried.", "The potential's own barrier is rough, as any over 3 eV is, since a potential learns few cells that are so squeezed.", "In the supercell the potential has 5.60 eV for the saddle that limits its own easiest path, and on the same structures, with no atom moved, a second potential, PET-OMat, has 5.28 eV."]}, "run_times": {"this_property": ["The learned potential PET-MAD, relaxations and nudged elastic bands for an interstitial's hops, then single points of the smaller cell in PET-OMat (94 atoms, at least 1 path, minima and saddles relaxed again with 280 atoms): 45 min on 16 vCPUs (AMD EPYC).", "The learned potential PET-MAD, finite-difference Hessian to precondition DFT's steps, 2 runs (94 atoms): 2.2 to 2.3 min each on 4 vCPUs (AMD EPYC).", "r²SCAN single point, 4 runs (94 atoms, 1 k-point, charged cell): 64 to 72 s each on 4 vCPUs (Intel Xeon), summing to 4.5 min.", "Together these used 13 vCPU-hours."]}}